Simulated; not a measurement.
{"formula": "Cu2CdSnS4", "space_group": "I-42m", "property": "surface energy and band edges", "of": {"face": "(0 0 1)", "termination": "half a plane of Cu, with 2 S at 1.20 Å beneath it as cut"}, "method": {"name": "r²SCAN on a slab, with HSE06 for the band edges that are marked so", "program": "dft", "known_error": "In our tests on ten faces, ionisation energies were on average 0.4 eV off in HSE06 and 0.8 in r²SCAN, and up to 1.1 and 1.7 too low (MgO), and seven faces' affinities 0.3 and 0.4 eV off on average, and up to 0.9 and 1.2; the surface energy is untested."}, "notes": ["The cut leaves half of one plane on each side, and a face that ends in a whole plane can have very different values.", "The cut breaks 12.8 Cu–S (2.31 Å) bonds per nm², for the two new faces together.", "The slab is bare and stoichiometric. A learned potential (PET-OMat) chose its cut and starting positions, from which r²SCAN relaxed it, with its middle held. A reconstruction may have been missed.", "The remaining notes are on the crystal's structure and ground state.", "The ground state's two gaps alone don't show whether spin–orbit coupling has inverted the bands.", "r²SCAN puts Cu's and Ag's filled d levels too high, so such a compound's gap is typically 0.6 to 1.1 eV too narrow, and can close."], "caution": "Some of these results are doubtful; see the notes after them.", "values": {"surface_energy_J_per_m2": 0.33, "ionisation_energy_eV": 4.99, "electron_affinity_eV": 4.71, "ionisation_energy_hse06_eV": 5.52, "electron_affinity_hse06_eV": 4.45, "gap_at_face_eV": 0.29, "tensile_surface_stress_averaged_over_directions_N_per_m": -0.1, "outer_atoms_move_out_from_slab_middle_A": {"Cu": -1.07}}, "structure": {"cell": {"a": 5.583, "c": 10.879}, "sites": [["Cu", "4d", 0, 0.5, 0.25], ["Cd", "2a", 0, 0, 0], ["Sn", "2b", 0, 0, 0.5], ["S", "8i", 0.2415, 0.2415, 0.3603]], "relaxed_in": "r²SCAN", "starting_structure": "a calculated one from the Materials Project", "slab": {"atoms": 32, "thickness_A": 21.8, "surface_cell": {"a": 5.58, "b": 5.58, "gamma": 90.0}}}, "ground_state": {"method": "r²SCAN", "program": "dft", "energy_above_hull_meV_per_atom": 6, "magnetic_order": "none"}, "notes_on_the_results": {"notes": ["Relaxing moves Cu atoms by up to 1.1 Å, so the values are of a face that has rearranged, and may no longer end as it was cut.", "The values leave out spin–orbit coupling, which takes the crystal's gap from 0.29 to 0.26 eV, and can move both band edges. If it inverts the bands, the real face may have states that cross the gap."]}, "run_times": {"this_property": ["The learned potential PET-OMat, first guess at the structure, which DFT may not use (8 atoms): 9 s on 4 vCPUs (AMD EPYC).", "The learned potential PET-OMat, screening and relaxations of candidate slabs, 4 runs (at most 128 atoms): from 30 s (1 face) to 4.9 min (13 faces) on 16 vCPUs, summing to 7.1 min.", "r²SCAN relaxation in a fixed cell, 8 runs (cell with vacuum): from 44 s (32 atoms, 16 k-points, 2 steps) to 28 min (72 atoms, 21 k-points, 5 steps) on 16 vCPUs, summing to 57 min.", "r²SCAN single point, 12 runs: from 29 s (24 atoms, 36 k-points, cell with vacuum) to 19 min (72 atoms, 40 k-points, cell with vacuum) on 16 vCPUs (AMD EPYC), summing to 48 min.", "r²SCAN single point, 7 runs: from 11 s (8 atoms, 252 k-points) to 62 s (8 atoms, 1,377 k-points) on 4 vCPUs (AMD EPYC), summing to 3.4 min.", "r²SCAN single point with band energies (32 atoms, 36 k-points, bands at 28 k-points, cell with vacuum): 78 s on 16 vCPUs (AMD EPYC).", "r²SCAN single point with band energies, 2 runs (8 atoms, bands at 1 k-point): 5 s (5×5×5 k-mesh) and 6 s (147 k-points) on 4 vCPUs (AMD EPYC).", "HSE06 single point with band energies (8 atoms, 5×5×5 k-mesh, bands at 1 k-point): 59 s on 16 vCPUs (AMD EPYC).", "HSE06 single point, 2 runs (24 atoms, 9 k-points, cell with vacuum): 2.1 to 3.8 min each on 16 vCPUs (AMD EPYC).", "HSE06 single point (48 atoms, 8 k-points, cell with vacuum): 65 min on 32 vCPUs (AMD EPYC).", "Together these used 67 vCPU-hours.", "These runs were for 4 cuts of its faces together."]}}